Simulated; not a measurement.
{"formula": "SrAg2O2", "space_group": "I4_1/amd", "property": "orbital make-up of the electronic states", "method": {"name": "r²SCAN, with Löwdin's projections of the states", "program": "our DFT code", "known_error": "In our tests on 61 crystals, our DFT code and VASP agreed within 0.05 eV on a centre and 1 point on a share nine times in ten, but another choice of orbitals often changes a share by 10 to 60% of itself, and typically moves a centre by 0.1 eV, or by 0.3 for an early metal's d and 0.7 for a metal's p."}, "notes": ["Our DFT code projects the states on free atoms' orbitals, made orthogonal by Löwdin's method, and our own script averages over energy, so counts and shares are approximate.", "A shell's centre is the mean energy of the middle 80% of its filled states, over all its element's atoms, and its marks are the means around their 10% and 90% points. Its count includes its share of the bonds, so a formally empty shell has one too.", "What a shell has below the lowest energy that is counted, as in the 2s bands of N, O and F, is left out, so its count can be short.", "Energies are from the valence-band top, and states are counted down to −12 eV. A shell may have gaps between its marks, so its centre is a mean and needn't be a level. Weight in a distant band can pull a mark far out, and the centre too.", "The shares of the highest filled and the lowest empty state are means over any states that are degenerate with them. Those within 0.3 eV can differ, since a flatter band nearby can outweigh that state.", "The empty d shell of Sr is projected on for the shares, and not for the counts.", "The d shell of Sr is wide enough to take in part of the neighbours' states, so its weight in the filled states can be too high.", "The remaining notes are on the crystal's structure and ground state.", "r²SCAN puts Cu's and Ag's filled d levels too high, so such a compound's gap is typically 0.8 to 1.5 eV too narrow, and can close."], "caution": "Some of these results are doubtful; see the notes after them.", "values": {"filled_shells": {"Ag 4d": {"electrons_per_atom": 9.7, "centre_eV": -3.47, "lower_mark_eV": -5.0, "upper_mark_eV": -1.5}, "O 2p": {"electrons_per_atom": 5.2, "centre_eV": -2.76, "lower_mark_eV": -5.1, "upper_mark_eV": -0.8}}, "shares_within_0.3_eV_of_the_valence_band_top_percent": {"Ag 4d": 44, "O 2p": 42, "Sr 4d": 3, "the rest": 11}, "shares_within_0.3_eV_of_the_conduction_band_bottom_percent": {"Ag 4d": 24, "O 2p": 24, "Sr 4d": 2, "the rest": 50}, "shares_of_the_highest_filled_state_percent": {"Ag 4d": 46, "O 2p": 45, "Sr 4d": 1, "the rest": 8}, "shares_of_the_lowest_empty_state_percent": {"Ag 4d": 29, "O 2p": 23, "Sr 4d": 2, "the rest": 47}}, "structure": {"origin_choice": 2, "cell": {"a": 5.613, "c": 10.589}, "sites": [["Ag", "8c", 0, 0, 0], ["Sr", "4b", 0, 0.25, 0.375], ["O", "8e", 0, 0.25, 0.1464]], "relaxed_in": "r²SCAN", "starting_structure": "a calculated one, made by putting other elements into a structure from the Materials Project or the Crystallography Open Database and relaxing it with the learned potential PET-OMat"}, "ground_state": {"method": "r²SCAN", "program": "our DFT code", "energy_above_hull_meV_per_atom": 49, "magnetic_order": "none"}, "notes_on_the_results": {"notes": ["The rest of the states lies in shells that aren't named, such as most elements' outer s, or in no orbital, as between the atoms. At the conduction-band bottom it is so large that the named shells are a poor description. Most metals' empty p shells aren't projected on, so their neighbours' counts and shares take in part of that weight.", "The remaining notes are on the crystal's structure and ground state.", "The crystal's relaxation began in space group C2/c with 10 atoms in the primitive cell, and ended within 0.03 Å of the higher symmetry of space group I4_1/amd."]}, "run_times": {"this_property": ["Our DFT code, r²SCAN single point with density of states, 2 runs (10 atoms, 5×5×5 k-mesh, 11×11×11 k-mesh for the density of states): 24 to 25 s each on 16 vCPUs (AMD EPYC).", "Of these, the runs added for the analysis of the shells (methods run: r²SCAN) used 6.4 vCPU-minutes.", "Of these, the runs added for the analysis of the band edges (methods run: r²SCAN) used 6.7 vCPU-minutes.", "A calculation may also rest on runs that weren't added for it."]}}